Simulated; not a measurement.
{"formula": "TeSeF", "space_group": "P-1", "property": "optical response and colour of a metal", "method": {"name": "r²SCAN+rVV10", "program": "dft", "known_error": "In our tests on 21 metals, its reflectance near 633 nm missed the measured one by 4 percentage points in the median, but by 19 to 28 in copper, TiN and AuAl₂, and in an earlier test by 38 in VN."}, "notes": ["The spectrum is that of independent particles, without local fields or spin–orbit coupling. The free electrons' damping isn't calculated, but taken as 0.1 eV. The transitions between bands are smeared by 0.1 eV, and their lifetimes, which would smooth peaks and dips, are left out.", "The lowest plasmon is taken as the first energy at which ε₁ rises through zero with an ε₂ under 2, or under 5 if that zero is sharp. The strongest peak of energy loss can lie far higher. Over 8 eV ε₁ often grazes zero, so the plasmon can be many eV wide, and another zero could have counted. Its energy hasn't been tested against measurement."], "caution": "Some of these results are doubtful; see the notes after them.", "values": {"unscreened_plasma_energy_of_free_electrons_eV": 1.68, "least_unscreened_plasma_energy_over_polarisations_eV": 0.2, "polarisation_of_plasmon_and_onset": "in the direction in which the crystal conducts best", "lowest_plasmon_eV": 17.48, "interband_onset_eV": null, "reflectance_percent": {"450 nm": 39, "550 nm": 40, "633 nm": 40, "650 nm": 41}, "permittivity_at_633_nm": {"ε1": 5.9, "ε2": 7.1}, "dip_in_reflectance": {"wavelength_nm": 460, "reflectance_percent": 39}, "interband_ε2": {"0.5 eV": 25, "0.75 eV": 14, "1 eV": 10, "1.25 eV": 10, "1.5 eV": 7.0, "2 eV": 7.2, "3 eV": 6.1, "5 eV": 9.9}, "colour_CIELAB": {"L*": 69, "a*": 0, "b*": 1, "C*": 1}, "sunlight_absorbed_by_an_opaque_piece_percent": 57, "daylight_through_a_10_nm_film_percent": 45, "width_of_hyperbolic_range_eV": 0.45, "absorption_of_a_small_sphere_in_water_um2_per_um3": {"400 to 700 nm": 14, "700 to 1350 nm": 3.0}, "mean_interband_ε2_from_800_to_2500_nm": 12}, "structure": {"cell": {"a": 3.737, "b": 6.047, "c": 7.092, "alpha": 109.96, "beta": 103.79, "gamma": 107.13}, "sites": [["Te", "2i", 0.181, 0.0879, 0.2563], ["Se", "2i", 0.5291, 0.2495, 0.7738], ["F", "2i", 0.2758, 0.6605, 0.735]], "relaxed_in": "r²SCAN+rVV10", "starting_structure": "a calculated one from the Alexandria database"}, "ground_state": {"method": "r²SCAN+rVV10", "program": "dft", "energy_above_hull_meV_per_atom": 126, "magnetic_order": "none"}, "notes_on_the_results": {"notes": ["A reflectance is a flat surface's at normal incidence, and the colour is that of its mirror reflection in daylight. They and ε are means over polarisations. The film is free-standing, and the sunlight is AM1.5G. The sphere is far smaller than the wavelength, and a value for a range is a mean over photon energy. The dip is the lowest clear local minimum from 390 to 750 nm, and its place is only rough.", "The crystal is so anisotropic that the film is calculated from the whole tensor of ε, and not from its mean. The film's value is the daylight that passes through flat grains which are much wider than the wavelength, averaged over all their orientations, for unpolarised light that falls face on. A single crystal 10 nm thick would pass 28 to 56%, depending on its orientation. A film whose grains are far smaller than its thickness would pass 43%, by Bruggeman's effective medium. We haven't tested either model of the grains against a measured film, and grains of a size between them can give a value outside both.", "The free electrons' plasma energy is 1.68 eV (2.9 at 18° from c, 0.3 at 7° from a and 0.2 nearly perpendicular to the ac plane). The plasmon is given for light polarised in the direction in which the crystal conducts best. That polarisation's ε₁ first rises through zero at 4.61 eV, but with an ε₂ of 2.3 that is too damped to count as a plasmon. With such a loss a zero counts only if its width is under a fifth of its energy, and this one's width is 3.93 eV. The lowest zero that is sharp, or has little loss, is the plasmon at 17.48 eV.", "Up to 8 eV, the mean ε₂ of the transitions between bands has a local peak of 11 at 4.2 eV. For light polarised in the direction in which the crystal conducts best, the ε₂ of the transitions between bands is already over 1 at 0.3 eV, the lowest energy that is looked at, so no onset is given. A clear window, in which it stays under 1 just above the plasmon, is looked for only where the plasmon lies under 5 eV.", "At 633 nm, by axis, ε is −7.1 + 10i at 27° from c, 11 + 4.9i at 28° from b and 14 + 6.0i at 23° from a. Depending on the polarisation, the reflectance runs from 29 to 56%, a contrast of 27 points.", "Between 0.5 and 5 eV, a small sphere of it in water absorbs with its most prominent peak at 4.08 eV, where its cross-section for each volume is 80 μm² per μm³ and ε is −2.8 + 1.7i for the polarisation that absorbs most. The sphere's plasmon needs ε₁ near −3.5 and a small ε₂.", "From 3.99 eV to 4.44 eV the crystal is hyperbolic: ε₁ is negative for one polarisation and positive for another, and in both larger in size than ε₂. The loss matters least at 4.25 eV, where ε is −2.1 + 1.4i nearly perpendicular to the ab plane and 11 + 10i at 11° from b. Its lower end is set by the positive ε₁, and just beyond it ε is 13 + 13i at 35° from b. Its upper end is set by the negative ε₁, and just beyond it ε is −1.4 + 1.4i at 16° from c. The next widest such range is from 6.76 to 7.10 eV.", "Local fields would change ε most for light polarised perpendicular to its chains. Its free electrons move almost only along one direction. Such a metal often opens a gap by a Peierls distortion, which needs a larger cell or less symmetry than the relaxation allows.", "The remaining notes are on the crystal's structure and ground state.", "The ground state's bands, in r²SCAN+rVV10, touch or overlap only slightly, and that functional can close a real gap."]}, "run_times": {"this_property": ["r²SCAN+rVV10 single point with independent-particle optics (6 atoms, 480 k-points, 120-point k-mesh for the optics, 79 bands, k·p interpolation between the k-points): 25 s on 16 vCPUs (AMD EPYC)."]}}